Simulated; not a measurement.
{"formula": "VO(SO4)", "space_group": "P4/n", "property": "band gap", "method": {"name": "HSE06, without phonons or spin–orbit coupling", "program": "dft", "known_error": "In our tests on seven magnetic oxides of Ti or V, HSE06's gap was 0.9 to 2.2 eV wider than the measured one."}, "notes": ["The least direct gap is taken within one spin.", "HSE06's band edges were sought on its k-mesh, at points where the ground state's bands lie at or near their edges, and where its own levels pointed to a narrower gap. So a place that symmetry doesn't fix is usually taken from those bands, and is only rough.", "Excitations within a partly filled d shell can absorb light far below this gap.", "Coordinates of k are in the reciprocal axes of the conventional cell.", "The remaining notes are on the crystal's structure and ground state.", "A real form can lie above another if it is made at high pressure or temperature. DFT can also misrank two forms, as r²SCAN puts rutile above anatase, and hcp Co above bcc.", "r²SCAN+U+rVV10 can choose the wrong magnetic order, or give one to a crystal that really has none.", "A U can give moments to a compound with one d electron that really has none, as it does the metal SrVO₃, and VO₂, whose ions really pair."], "caution": "The crystal's structure or ground state is in some doubt; see the notes after the results.", "values": {"band_gap_eV": 3.38, "gap_type": "indirect", "valence_top_at": "Γ", "conduction_bottom_at": "M", "least_direct_gap_eV": 3.57, "least_direct_gap_at": "near k = (0.2, 0.2, 0)", "sizes_of_the_largest_moments_within_atomic_spheres_μB": {"V": 0.73, "O": 0.12}}, "structure": {"origin_choice": 2, "cell": {"a": 6.233, "c": 3.955}, "sites": [["V", "2c", 0.25, 0.25, 0.1258], ["S", "2a", 0.25, 0.75, 0], ["O", "2c", 0.25, 0.25, 0.7216], ["O", "8g", 0.0626, 0.7042, 0.7832]], "relaxed_in": "r²SCAN+U+rVV10 (U = 1 eV on V)", "starting_structure": "a measured one from the Crystallography Open Database"}, "ground_state": {"method": "r²SCAN+U+rVV10", "program": "dft", "energy_above_hull_meV_per_atom": 11, "band_gap_eV": 1.77, "magnetic_order": "ferromagnetic", "kind_of_order_is_decided_in_this_method": false}, "notes_on_the_results": {"notes": ["Both edges belong to the majority spin.", "The remaining notes are on the crystal's structure and ground state.", "The crystal lies 11 meV per atom above another structure of this formula, a measured one (COD 1557985) in space group Pnma.", "The magnetic order is undecided, since the lowest states are too close to rank with confidence.", "The gap depends on the order: in r²SCAN+U+rVV10 and on the same k-points, another state, with opposed spins and no net moment, has a gap that is 0.32 eV wider."]}, "run_times": {"this_property": ["HSE06 single point with band energies (14 atoms, 54 k-points, bands at 3 k-points, spin-polarised): 1.9 min on 16 vCPUs (Intel Xeon)."]}}